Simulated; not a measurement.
{"formula": "MgNbRhIr", "space_group": "F-43m", "property": "optical response and colour of a metal", "method": {"name": "r²SCAN", "program": "dft", "known_error": "In our tests on 21 metals, its reflectance near 633 nm missed the measured one by 4 percentage points in the median, but by 19 to 28 in copper, TiN and AuAl₂, and in an earlier test by 38 in VN."}, "notes": ["The spectrum is that of independent particles, without local fields or spin–orbit coupling. The free electrons' damping isn't calculated, but taken as 0.1 eV. The transitions between bands are smeared by 0.1 eV, and their lifetimes, which would smooth peaks and dips, are left out.", "A reflectance is a flat surface's at normal incidence, and the colour is that of its mirror reflection in daylight. They and ε are means over polarisations. The film is free-standing and has that mean ε, and the sunlight is AM1.5G. The sphere is far smaller than the wavelength, and a value for a range is a mean over photon energy. The dip is the lowest clear local minimum from 390 to 750 nm, and its place is only rough.", "The lowest plasmon is taken as the first energy at which ε₁ rises through zero with an ε₂ under 2, or under 5 if that zero is sharp. The strongest peak of energy loss can lie far higher. Over 8 eV ε₁ often grazes zero, so the plasmon can be many eV wide, and another zero could have counted. Its energy hasn't been tested against measurement."], "caution": "The crystal's structure or ground state is in some doubt; see the notes after the results.", "values": {"unscreened_plasma_energy_of_free_electrons_eV": 3.94, "lowest_plasmon_eV": 12.93, "interband_onset_eV": null, "reflectance_percent": {"450 nm": 52, "550 nm": 44, "633 nm": 52, "650 nm": 53}, "permittivity_at_633_nm": {"ε1": 3.9, "ε2": 21}, "dip_in_reflectance": {"wavelength_nm": 560, "reflectance_percent": 44}, "interband_ε2": {"0.5 eV": 87, "0.75 eV": 44, "1 eV": 17, "1.25 eV": 15, "1.5 eV": 19, "2 eV": 19, "3 eV": 26, "5 eV": 13}, "colour_CIELAB": {"L*": 74, "a*": 6, "b*": -6, "C*": 9}, "sunlight_absorbed_by_an_opaque_piece_percent": 46, "daylight_through_a_10_nm_film_percent": 26, "absorption_of_a_small_sphere_in_water_um2_per_um3": {"400 to 700 nm": 9.1, "700 to 1350 nm": 5.9}, "mean_interband_ε2_from_800_to_2500_nm": 31}, "structure": {"cell": {"a": 6.273}, "sites": [["Mg", "4a", 0, 0, 0], ["Nb", "4b", 0.5, 0.5, 0.5], ["Rh", "4c", 0.25, 0.25, 0.25], ["Ir", "4d", 0.75, 0.75, 0.75]], "relaxed_in": "r²SCAN", "starting_structure": "a calculated one from the Alexandria database"}, "ground_state": {"method": "r²SCAN", "program": "dft", "energy_above_hull_meV_per_atom": 41, "magnetic_order": "none", "kind_of_order_is_decided_in_this_method": false}, "notes_on_the_results": {"notes": ["The mean ε₁ first rises through zero at 1.17 eV, but with an ε₂ of 16 that is too damped to count as a plasmon. The lowest zero that is sharp, or has little loss, is the plasmon at 12.93 eV.", "Up to 8 eV, the mean ε₂ of the transitions between bands has local peaks of 24 at 1.8 eV and 26 at 3.0 eV. It is already over 1 at 0.3 eV, the lowest energy that is looked at, so no onset is given. A clear window, in which it stays under 1 just above the plasmon, is looked for only where the plasmon lies under 5 eV.", "Between 0.5 and 5 eV, a small sphere of it in water absorbs with its most prominent peak at 2.11 eV, where its cross-section for each volume is 11 μm² per μm³ and ε is 5.6 + 16i. By 5 eV that cross-section has risen further, to 38. The sphere's plasmon needs ε₁ near −3.5 and a small ε₂.", "The remaining notes are on the crystal's structure and ground state.", "The magnetic order is undecided, since the lowest states are too close to rank with confidence."]}, "run_times": {"this_property": ["r²SCAN single point with independent-particle optics (4 atoms, 1,024 k-points, 65 bands, k·p interpolation between the k-points): 28 s on 4 vCPUs (AMD EPYC)."]}}